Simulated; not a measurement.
{"formula": "Ce4GePo3", "space_group": "I4/mmm", "property": "magnetic ground state among collinear orders", "method": {"name": "r²SCAN+rVV10", "program": "dft", "known_error": "On compounds of Ce, Yb and the actinides in our tests, it told rightly whether a magnet has a net moment or is an antiferromagnet in 29 of 41, and gave moments to 30 of 43 that have no magnetic order."}, "notes": ["The moments are spins alone, and a site's is that within a sphere whose radius is about 0.4 of its atom's shortest bond.", "A label such as Ce1 counts that element's sites, in the structure's order.", "The values with spin–orbit coupling rest on a further run, with no atom moved and the spins started along c. All the others leave it out. A small change in Ce's spin doesn't show that the coupling matters little.", "The polarisation is averaged over about 0.1 eV.", "One compound that might be among its lowest competing phases, Ce₁₀Po₁₉ (structure by analogy, space group P4_2/n, with 58 atoms in its primitive cell), went uncalculated, so the energy above the hull may be too low.", "Nearly all the compounds of Po from which the hull is built are copies of like elements' compounds, so a missing competing phase is likelier than usual.", "r²SCAN leaves the 4f electron of trivalent Ce at the Fermi level, which can make an insulator a metal. A partly filled 4f shell has several states in r²SCAN, and a calculation can end in one that is up to 0.1 eV per atom above the lowest.", "r²SCAN+rVV10 can give a metal moments that are too large, or that the real one lacks, and can choose the wrong order.", "The moment on Ce is the spin alone, without the orbital moment, which opposes the spin and is usually larger."], "caution": "Some of these results are doubtful; see the notes after them.", "structure": {"cell": {"a": 6.463, "c": 12.99}, "sites": [["Ce", "4c", 0, 0.5, 0], ["Ce", "4e", 0, 0, 0.2311], ["Ge", "2a", 0, 0, 0], ["Po", "2b", 0, 0, 0.5], ["Po", "4d", 0, 0.5, 0.25]], "relaxed_in": "r²SCAN+rVV10", "starting_structure": "a calculated one, made by putting other elements into a structure from the Materials Project or the Crystallography Open Database, with its cell estimated from like compounds, by learned potentials and a fit to DFT's volumes"}, "values": {"magnetic_order": "ferromagnetic", "kind_of_order_is_decided_in_this_method": false, "net_moment_μB_per_formula_unit": 4.68, "magnetisation_T": 0.2, "site_moments_μB": {"Ce1": 1.07, "Ce2": 1.11, "Ge": -0.04}, "spin_polarisation_at_fermi_level_percent": 47, "with_spin_orbit": {"sizes_of_spin_moments_μB": {"Ce": 1.05}, "net_spin_moment_μB_per_formula_unit": 4.4}, "without_it_on_the_same_k_points": {"sizes_of_spin_moments_μB": {"Ce": 1.05}, "net_spin_moment_μB_per_formula_unit": 4.33}, "list_of_orders": [{"order": "spins opposed in all of the Ce1–Ce2 pairs at 4.41 Å, none of the Ce2–Ce2 pairs at 4.60 Å and none at 6.01 Å", "energy_meV_per_magnetic_atom": -33}, {"order": "spins opposed in half of the Ce1–Ce2 pairs at 4.41 Å, none of the Ce2–Ce2 pairs at 4.60 Å and none at 6.01 Å", "energy_meV_per_magnetic_atom": -24}, {"order": "parallel spins", "energy_meV_per_magnetic_atom": -4.1}]}, "ground_state": {"method": "r²SCAN+rVV10", "program": "dft", "energy_above_hull_meV_per_atom": 48}, "notes_on_the_results": {"notes": ["By their coarse meshes of k-points, the list's energies can be several meV off.", "The magnetic order is undecided, since the runs disagree on how the lowest states rank. One of them has a net moment of 2.5 μB per formula unit, and the values are for another.", "This is the lowest state found from 14 collinear starts. The list's distances and energies, per Ce, are from rougher runs with fewer k-points, on the structure relaxed from parallel spins. With the two compared states relaxed and with the full k-points, the best other state lies 70 meV per Ce higher. The list leaves out further states, from +1.5 up.", "The rougher runs and the final ones disagree by far more than their k-points explain, so they probably reached different fillings of the orbitals. So the differences from parallel spins in the list aren't couplings of the spins, and the order is in doubt.", "Spin–orbit coupling takes the ground state's density of states at the Fermi level from 0.71 to 1.12 per eV per atom. So large a change may come from a sharp peak, and is then unreliable."]}}